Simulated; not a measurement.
{"formula": "MgMoO4", "space_group": "P2/c", "property": "large polarons", "method": {"name": "r²SCAN, by Fröhlich's model and Feynman's solution of it, from the band masses, the Born charges and the vibrations at Γ", "program": "dft", "known_error": "In our tests on six simple semiconductors and halides, the electrons' coupling lay within 20% of the value that follows from measurements in five (listed by Devreese, arXiv:cond-mat/0004497) and was half of it in CuCl (whose measured phonon we took from memory), and holes, edges of d or f bands and compounds of Pb, Bi or Po weren't tested."}, "notes": ["Masses are in electron masses, at the polar phonons' energy from each band edge, and α is the Fröhlich coupling. The model leaves out short-range forces, which can trap a carrier whatever its α.", "Here k is in the reciprocal vectors of the cell that is given.", "The remaining notes are on the crystal's structure and ground state.", "The gap in r²SCAN is typically 20 to 30% too narrow, by our tests."], "caution": "Some of these results are doubtful; see the notes after them.", "values": {"electron_frohlich_coupling": 3.01, "electron_polaron_binding_meV": 244, "electron_polaron_mass_m_e": 4.5, "hole_frohlich_coupling": null, "hole_polaron_binding_meV": null, "hole_polaron_mass_m_e": null, "mean_longitudinal_polar_phonon_meV": 78}, "structure": {"cell": {"a": 4.69, "b": 5.701, "c": 4.884, "beta": 89.97}, "sites": [["Mg", "2e", 0, 0.1768, 0.25], ["Mo", "2f", 0.5, 0.6895, 0.25], ["O", "4g", 0.2438, 0.1217, 0.5975], ["O", "4g", 0.2836, 0.3932, 0.0592]], "relaxed_in": "r²SCAN", "starting_structure": "a calculated one from the Materials Cloud three-dimensional crystals database, as copied in the data set Massive Atomic Diversity"}, "ground_state": {"method": "r²SCAN", "program": "dft", "energy_above_hull_meV_per_atom": 6, "magnetic_order": "none"}, "notes_on_the_results": {"notes": ["ε∞ is 4.49 and ε₀ is 14.5, and 1/ε∞ − 1/ε₀, as a mean over directions, is 0.153. The longitudinal polar modes that screen most lie between 42 and 113 meV.", "Electrons, at the zone-boundary point k = (0, 0.5, 0): the conductivity mass is 2.3, and α uses ⟨√m⟩² = 2.1. Summed over the polar modes, α is 3.01, and with a mean phonon of 78 meV the length √(ħ/2mω) is 4.8 Å. The polaron is bound by 244 meV, and its mass is 4.5. So heavy a carrier, with so short a length, may really be a small polaron, which this model doesn't describe.", "Holes, at the zone-boundary point k = (0.5, 0, 0): the conductivity mass is 3.0, and α uses ⟨√m⟩² = 3.1. Summed over the polar modes, α is 3.63, and with a mean phonon of 78 meV the length √(ħ/2mω) is 4.0 Å. The polaron is bound by 298 meV, and its mass is 7.1. By direction and band, the masses run from about 1.8 to 5.9 or more, so one mass stands for them only roughly. So heavy a carrier, with so short a length, may really be a small polaron, which this model doesn't describe. The conductivity mass and the polaron's mass are unsure, since they depend on how the band is interpolated and averaged between the calculated directions. The band is no ellipsoid, and by a rough estimate its warping could change the polaron's mass by a tenth to a fifth. None of these numbers for the holes counts as a value, since in r²SCAN another valley at a point near k = (0.26, 0, −0.23), or a flat stretch of the band, lies within 0.05 eV of their edge, and the model leaves that out.", "Each band within 0.12 eV of an edge is calculated out to 0.4 Å⁻¹ from it, and interpolated smoothly between the calculated directions. The conductivity mass is from the carriers' mean squared speed in those bands, by Boltzmann's weights. Their kT is set to two fifths of the phonons' energy, so that a parabolic band's current would be carried at that energy.", "For the coupling and the range of masses, a band is taken as a parabola in each direction, which understates α and the polaron's mass where it flattens further out. Where it doesn't reach the phonons' energy, the parabola is fitted where it comes nearest to that, and is rough. In the coupling, a split-off band counts by its Boltzmann factor at 300 K, or is left out if it's over 0.04 eV away and flat in some direction. A polaron's mass is the conductivity mass times the factor that Feynman's whole solution gives for the ellipsoid that best fits its band.", "The remaining notes are on the crystal's structure and ground state.", "The crystal lies 6 meV per atom above another structure of this formula, a measured one (COD 2300504) in space group C2/m."]}, "run_times": {"this_property": ["r²SCAN DFPT Γ-point phonons, permittivity and Born charges with their ground state (12 atoms, 108 k-points): 3.6 min on 16 vCPUs (AMD EPYC).", "r²SCAN single point with band energies, 5 runs (12 atoms, 72 k-points): from 6 s (bands at 29 k-points) to 11 s (bands at 105 k-points) on 4 vCPUs (AMD EPYC), summing to 42 s.", "Together these used 60 vCPU-minutes."]}}